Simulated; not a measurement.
{"formula": "Rb2BiInTe4", "space_group": "I-42m", "property": "effective masses", "method": {"name": "r²SCAN+rVV10 without spin–orbit coupling or phonons, as the bare bands' conductivity masses, averaged over each edge's carriers at 300 K", "program": "The DFT code and BoltzTraP2 26.3.1", "known_error": "Without spin–orbit coupling, masses in compounds of Tl, Pb, Bi, Po or At can be far off, and in our tests on two lead chalcogenides were about four times the measured ones or more."}, "notes": ["A carrier's mass is the harmonic mean over directions.", "The distance to the next band is the least at one k-point, among the states within 0.1 eV of the edge.", "Spin–orbit coupling on its heavy atoms can change the masses markedly.", "Coordinates of k are in the reciprocal axes of the conventional cell.", "The remaining notes are on the crystal's structure and ground state.", "Without spin–orbit coupling, the gap in r²SCAN+rVV10 of a compound of Pb, Bi or Po can be far wider than the real one, as it is in PbTe and Bi₂Te₃.", "With spin–orbit coupling a gap in r²SCAN+rVV10 is usually too narrow, so it needn't be nearer the real one than the gap without."], "caution": "Some of these results are doubtful; see the notes after them.", "values": {"electron_mass_mₑ": 0.44, "electron_masses_by_direction_mₑ": {"in the ab plane": 0.84, "along c": 0.23}, "electron_density_of_states_mass_mₑ": 3.4, "effective_density_of_conduction_states_at_300_K_per_cm3": 1.6e+20, "conduction_bottom_at": "near k = (0.33, 0, 0.6)", "distance_to_the_next_conduction_band_eV": 0.44, "hole_mass_mₑ": 0.53, "hole_masses_by_direction_mₑ": {"in the ab plane": 1.1, "along c": 0.26}, "hole_density_of_states_mass_mₑ": 1.1, "effective_density_of_valence_states_at_300_K_per_cm3": 2.7e+19, "valence_top_at": "near k = (0, 0, 0.2)", "distance_to_the_next_valence_band_eV": 0.76}, "structure": {"cell": {"a": 8.82, "c": 7.652}, "sites": [["Rb", "4c", 0, 0.5, 0], ["Bi", "2a", 0, 0, 0], ["In", "2b", 0, 0, 0.5], ["Te", "8i", 0.1787, 0.1787, 0.2698]], "relaxed_in": "r²SCAN+rVV10", "starting_structure": "a calculated one from the Alexandria database"}, "ground_state": {"method": "r²SCAN+rVV10", "program": "dft", "energy_above_hull_meV_per_atom": 51, "magnetic_order": "none"}, "notes_on_the_results": {"notes": ["HSE06 puts the conduction bottom at zone-boundary point k = (0.5, 0, 0.5), so the electrons' masses may differ from these."]}, "run_times": {"this_property": ["r²SCAN+rVV10 single point with band energies, 2 runs (8 atoms, 72 k-points): 12 s (bands at 2 k-points) and 18 s (bands at 27 k-points) on 4 vCPUs (Intel Xeon).", "r²SCAN+rVV10 single point with band energies, 5 runs (8 atoms, 72 k-points): from 26 s (bands at 320 k-points) to 38 s (bands at 163 k-points) on 16 vCPUs (Intel Xeon), summing to 2.6 min.", "BoltzTraP2, band interpolation and Boltzmann transport (8 atoms, 2 bands, 656 irreducible k-points): 11 s on 4 vCPUs (AMD EPYC).", "Together these used 45 vCPU-minutes."]}}